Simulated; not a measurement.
{"property": "hyperfine couplings of a paramagnetic defect, as ESR and ENDOR would see them", "host": "hafnon, HfSiO₄", "formula": "HfSiO4", "defect": "N on a site of O next to an interstitial H", "symbol": "N_O–H_i", "charge": -1, "spin_S": "1/2", "method": "Every coupling is calculated by DFT, and not measured, in the plane-wave PAW program VASP 6.6.1 (a patched build), with the tensors as in Szász, Hornos, Marsman and Gali (Phys. Rev. B 88, 075202). Each is under its method's name: the screened hybrid HSE06; DD-PBE0, an unscreened hybrid with a share of 1/ε∞ = 0.269 of exact exchange (with ε∞ from r²SCAN in our DFT code); the meta-GGA r²SCAN; or the GGA PBEsol. With less exact exchange a trapped carrier tends to spread further. The cell has 180 sites, on r²SCAN's lattice from our DFT code, with the Γ point alone, a cutoff of 400 eV and the PAW files H, Hf_sv, N, O and Si_GW. The starting structure and the spin came from an earlier search over sites, shapes and spins, in r²SCAN and HSE06 in our DFT code. HSE06 relaxed it at that spin, aiming at forces under 0.05 eV/Å. Each method was then made self-consistent at that one structure and spin, from HSE06's orbitals. The contact term includes VASP's perturbative term for the core's polarisation at N and O, which VASP finds with a GGA's potential in every method. It leaves out the frozen core's polarisation at Hf and Si. No quadrupole coupling is given for Hf, as the field gradient there depends too much on the PAW file or on spin–orbit coupling. The calculation is scalar-relativistic, with no spin–orbit coupling, and so has no g shift and no orbital term. It has no vibrations either. Nuclear spins, moments and abundances are from EasySpin's table, after Stone (IAEA INDC(NDS)-0658 and 0650).", "lab_check": "Couplings of a host's own d metal, or of a guest like it, with spin in its d shell are hardly checked, and may be as poor as those of other transition metals. For transition-metal guests' own nuclei, the method missed its check against 28 measured couplings: HSE06's median error in a coupling's size was 39%, with 8 within 30%. DD-PBE0's was 39%, r²SCAN's 51% and PBEsol's 48%. Even the 16 d³ and d⁵ ions of V to Fe, which have little orbital moment, were all too small in size in HSE06, by 30 to 57%. The 5 d⁷ and d⁸ ions of Co, Ni and Cu, whose orbital term is left out, were all too large, by 15 to 216%. For nuclei other than transition-metal guests' own, the method passed its check against 73 measured couplings of 45 centres: HSE06's median error in a coupling's size was 7%, with 65 within 30%. DD-PBE0's was 7%, r²SCAN's 10% and PBEsol's 19%. HSE06's median error in 16 measured quadrupole couplings' sizes was 8%, and 58 of 71 centres had the point group of their source's model. Signs weren't checked, and many of the measured values were read from abstracts or from others' tables. Another 8 measured centres have no finished calculation.", "known_error": "In tests in HSE06 on a few centres, the largest coupling of the atom with the most spin changed by up to 7% in a cell twice as large (5 centres, in SiC, AlN, Si₃N₄ and HfO₂), by up to 3% with a higher cutoff and finer grids (9 centres), and by under 1% when relaxed further (10). In the first two of those tests, weaker couplings changed by up to 11% and 6%. All of those were at the Γ point. For five more centres in smaller cells of InGaZnO₄, In₂O₃ and ZnO, three of them at a mean-value point, the higher cutoff and finer grids changed none by over 4%. In narrower gaps the spin reaches further, and the errors are larger: for Se⁺ in Si, in PBEsol, 512 sites on a mesh changed the nearest Si's coupling by about 20%, and a weaker one by over a factor of two. Each PAW file was tested on a few small radicals or free ions, against all-electron X2C in PySCF in the same functional, with the coupling's operator by our own code. Each isotope below has VASP's error in a for the worst test with s-like spin, and for the worst with pure p or d spin, whose a comes from polarisation alone, where there was such a test. Those errors are percentages of the all-electron HSE06 value, and a positive one lies on the side away from zero. With p or d spin, much of r²SCAN's and PBEsol's difference from HSE06 in a is this error in the core's treatment, so b and the atoms' spins compare the functionals more fairly. The field gradients weren't tested in that way. Quadrupole couplings of B, Zn, Ga, Ge and In may be somewhat off. Searching 61 defects again, with three times the random moves, found a lower state at 7 of their 183 stable charges (4%).", "definitions": "Couplings are for H = S·A·I, with the state's whole spin S, and include the sign of the isotope's magnetic moment. The isotropic part a is the contact term. The axial part b is half of the dipolar principal value of largest size, so an axial tensor has a + 2b along its axis and a − b across it. At g = 2, 28.0 MHz splits a line by 1 mT. Vzz is the electric field gradient's principal value of largest size, and η is |Vxx − Vyy|/|Vzz|. In the methods other than HSE06, b and Vzz are from the principal values whose axes lie nearest to HSE06's. An atom's spin is the net spin, in electrons, of all the space that is nearer to it than to any other atom, so a vacancy's is shared among its neighbours. The parts by angular momentum are those within its PAW sphere, which misses much of a diffuse orbital and can take in some of a neighbour's. Places are in Å from the defect's middle. They and the axes are in the Cartesian frame of the primitive cell below. A small v is a vacancy.", "notes": ["In the search this charge was never the lowest, at any Fermi level in the gap, so it would be seen only out of equilibrium, as after light or irradiation.", "In PBEsol a level is partly filled, or a filled one lies above an empty one, so there the state isn't a gapped ground state at this spin.", "Spin lies in the d shell of Hf. Except in high-spin d⁵ and octahedral d³, the missing orbital term can change its couplings by up to a factor of three, or even their sign."], "structure_in_HSE06": {"in_words": "One H lies between the sites, with 1 N at 1.03 Å, 4 O at 2.11 to 2.44 Å, 1 Si at 2.13 Å and 1 Hf at 2.39 Å. One N lies on a 3-fold site of O, with 1 H at 1.03 Å, 1 Si at 1.70 Å and 2 Hf at 2.18 to 2.28 Å. Those two atoms are 1.03 Å apart.", "atoms_as_element_x_y_z_spin": ["H -0.07 -0.51 -0.04 0.01", "N 0.07 0.51 0.04 0.00", "Si 1.36 0.71 -1.05 0.00", "O 0.17 -2.53 -0.60 0.04", "Hf -2.05 0.73 0.47 0.01", "Hf 1.29 0.70 1.97 0.00", "O -2.01 -1.33 0.93 0.01", "O 1.37 -1.39 1.58 0.00", "O -2.09 -0.43 -1.41 0.04", "O 2.56 0.75 0.05 0.00", "O -0.78 0.73 2.41 0.00", "O 1.41 -0.49 -2.15 0.00", "Si 1.36 -2.60 0.48 0.01", "O 1.32 1.94 -2.11 0.00", "O -2.01 1.99 -1.44 0.00", "Hf -2.00 -2.57 -1.01 0.64"]}, "spin_on_all_atoms_by_element": {"HSE06": {"H": 0.01, "Hf": 0.69, "N": 0.0, "O": 0.25, "Si": 0.04}, "DD-PBE0": {"H": 0.01, "Hf": 0.69, "N": 0.0, "O": 0.26, "Si": 0.04}, "r²SCAN": {"H": 0.01, "Hf": 0.72, "N": 0.0, "O": 0.23, "Si": 0.04}, "PBEsol": {"H": 0.01, "Hf": 0.7, "N": 0.0, "O": 0.24, "Si": 0.04}}, "isotopes": {"¹H": {"I": "1/2", "γ/2π_MHz/T": 42.577, "natural_abundance_percent": 99.9885, "tests_on_radicals": {"with s-like spin": {"all_electron_a_in_HSE06_MHz": 1440, "VASP's_error_percent": {"HSE06": 0, "r²SCAN": 1, "PBEsol": 0}}}}, "¹⁴N": {"I": "1", "γ/2π_MHz/T": 3.078, "Q_barn": 0.02044, "natural_abundance_percent": 99.632, "tests_on_radicals": {"with s-like spin": {"all_electron_a_in_HSE06_MHz": 127, "VASP's_error_percent": {"HSE06": 2, "r²SCAN": 13, "PBEsol": 5}}, "with pure p spin": {"all_electron_a_in_HSE06_MHz": 26.2, "VASP's_error_percent": {"HSE06": 6, "r²SCAN": 67, "PBEsol": 22}}, "VASP's_error_in_b_in_HSE06_percent": 3}}, "¹⁷⁷Hf": {"I": "7/2", "γ/2π_MHz/T": 1.728, "Q_barn": 3.37, "natural_abundance_percent": 18.6, "tests_on_radicals": {"with pure d spin": "none", "with s-like spin": {"all_electron_a_in_HSE06_MHz": 511, "VASP's_error_percent": {"HSE06": 10, "r²SCAN": 10, "PBEsol": 12}}, "VASP's_error_in_b_in_HSE06_percent": -7}}, "¹⁷O": {"I": "5/2", "γ/2π_MHz/T": -5.774, "Q_barn": -0.0256, "natural_abundance_percent": 0.038, "tests_on_radicals": {"with s-like spin": {"all_electron_a_in_HSE06_MHz": -275, "VASP's_error_percent": {"HSE06": 3, "r²SCAN": 15, "PBEsol": 6}}, "with pure p spin": {"all_electron_a_in_HSE06_MHz": -58.8, "VASP's_error_percent": {"HSE06": 5, "r²SCAN": 69, "PBEsol": 19}}, "VASP's_error_in_b_in_HSE06_percent": 2}}, "²⁹Si": {"I": "1/2", "γ/2π_MHz/T": -8.465, "natural_abundance_percent": 4.6832, "tests_on_radicals": {"with s-like spin": {"all_electron_a_in_HSE06_MHz": -416, "VASP's_error_percent": {"HSE06": 1, "r²SCAN": -5, "PBEsol": 2}}, "with pure p spin": {"all_electron_a_in_HSE06_MHz": -145, "VASP's_error_percent": {"HSE06": 3, "r²SCAN": -15, "PBEsol": 8}}, "VASP's_error_in_b_in_HSE06_percent": -1}}}, "about_the_shells": "No symmetry was imposed on the runs. The approximate point group has those of the crystal's operations that keep the nearby atoms within 0.07 Å (0.2 Å in a flexible network, if its bonds match), and the main spins and their couplings within 15%, in HSE06 or on a mesh if one was run. Spins and tensors are averaged over it, since the supercell and its k-point often have less symmetry than the defect. Where they split like nuclei by more than that, the group found is too low. A shell is the nuclei of one element that lie about as far from the defect's middle and whose principal values match within about 5% of the largest, by symmetry or by chance. Its values are their mean, and its place, neighbours and axis are those of one of them. Only the defect's own atoms, those with the most spin and the most strongly coupled are given, and none that lies nearly as close to the defect's image in the next cell. The values are for one frozen structure, whose spin can be gathered on fewer atoms than ESR finds. A real centre that hops or tunnels between like distortions shows their average, and one on another of the host's sites may differ.", "approximate_point_group": "C1", "shells": [{"nucleus": "¹H", "count": 1, "role": "the defect's own", "place_Å": "-0.07 -0.51 -0.04", "from_the_nearest_atom_with_the_most_spin_Å": 2.98, "neighbours": "1 N at 1.03 Å and 1 Hf at 2.39 Å", "spin_on_each_atom": {"HSE06": 0.013, "DD-PBE0": 0.013, "r²SCAN": 0.011, "PBEsol": 0.011}, "isotropic_a_MHz": {"HSE06": 1.91, "DD-PBE0": 1.65, "r²SCAN": 4.39, "PBEsol": 4.5}, "axial_b_MHz": {"HSE06": 3.33, "DD-PBE0": 3.36, "r²SCAN": 2.65, "PBEsol": 2.0}, "principal_values_in_HSE06_MHz": [8.57, -1.64, -1.2], "axis_of_b_in_HSE06": "0.65 0.65 0.40"}, {"nucleus": "¹⁴N", "count": 1, "role": "the defect's own", "place_Å": "0.07 0.51 0.04", "from_the_nearest_atom_with_the_most_spin_Å": 3.86, "neighbours": "1 H at 1.03 Å, 1 Si at 1.70 Å and 2 Hf at 2.18 to 2.28 Å", "spin_on_each_atom": {"HSE06": 0.001, "DD-PBE0": 0.001, "r²SCAN": 0.001, "PBEsol": 0.002}, "isotropic_a_MHz": {"HSE06": -0.17, "DD-PBE0": -0.16, "r²SCAN": -0.23, "PBEsol": -0.34}, "core's_part_of_a_in_HSE06_MHz": 0.03, "axial_b_MHz": {"HSE06": 0.08, "DD-PBE0": 0.08, "r²SCAN": 0.06, "PBEsol": 0.05}, "principal_values_in_HSE06_MHz": [-0.26, -0.24, 0.0], "axis_of_b_in_HSE06": "0.51 0.82 0.26", "quadrupole_coupling_eQVzz/h_MHz": {"HSE06": 2.22, "DD-PBE0": 2.23, "r²SCAN": 2.36, "PBEsol": 2.1}, "η_in_HSE06": 0.52}, {"nucleus": "¹⁷⁷Hf", "count": 1, "role": "the one with the most spin in HSE06", "place_Å": "-2.00 -2.57 -1.01", "neighbours": "8 O at 2.18 to 2.31 Å", "spin_on_each_atom": {"HSE06": 0.645, "DD-PBE0": 0.655, "r²SCAN": 0.522, "PBEsol": 0.379}, "spin_in_its_sphere_in_HSE06": {"s": 0.002, "p": 0.004, "d": 0.63}, "isotropic_a_MHz": {"HSE06": -132, "DD-PBE0": -136, "r²SCAN": -115, "PBEsol": -50.6}, "axial_b_MHz": {"HSE06": -19.1, "DD-PBE0": -19.6, "r²SCAN": -12.9, "PBEsol": -12.0}, "principal_values_in_HSE06_MHz": [-170, -113, -111], "axis_of_b_in_HSE06": "0.00 0.00 1.00"}, {"nucleus": "¹⁷O", "count": 1, "place_Å": "-2.09 -0.43 -1.41", "from_the_nearest_atom_with_the_most_spin_Å": 2.18, "neighbours": "1 Si at 1.60 Å and 2 Hf at 2.18 to 2.22 Å", "spin_on_each_atom": {"HSE06": 0.044, "DD-PBE0": 0.045, "r²SCAN": 0.033, "PBEsol": 0.026}, "spin_in_its_sphere_in_HSE06": {"s": -0.001}, "isotropic_a_MHz": {"HSE06": 7.62, "DD-PBE0": 7.32, "r²SCAN": 2.52, "PBEsol": 5.2}, "core's_part_of_a_in_HSE06_MHz": 0.27, "axial_b_MHz": {"HSE06": -1.75, "DD-PBE0": -1.87, "r²SCAN": -1.04, "PBEsol": -0.85}, "principal_values_in_HSE06_MHz": [9.59, 9.15, 4.13], "axis_of_b_in_HSE06": "1.00 0.01 0.04", "quadrupole_coupling_eQVzz/h_MHz": {"HSE06": 2.93, "DD-PBE0": 2.94, "r²SCAN": 2.67, "PBEsol": 2.63}, "η_in_HSE06": 0.91}, {"nucleus": "¹⁷O", "count": 1, "place_Å": "-4.15 -2.57 -0.62", "from_the_nearest_atom_with_the_most_spin_Å": 2.18, "neighbours": "1 Si at 1.61 Å and 2 Hf at 2.18 Å", "spin_on_each_atom": {"HSE06": 0.043, "DD-PBE0": 0.044, "r²SCAN": 0.032, "PBEsol": 0.026}, "spin_in_its_sphere_in_HSE06": {"s": -0.001, "p": -0.002}, "isotropic_a_MHz": {"HSE06": 7.8, "DD-PBE0": 7.51, "r²SCAN": 2.79, "PBEsol": 5.13}, "core's_part_of_a_in_HSE06_MHz": 0.0, "axial_b_MHz": {"HSE06": -1.37, "DD-PBE0": -1.49, "r²SCAN": -0.7, "PBEsol": -0.61}, "principal_values_in_HSE06_MHz": [9.37, 8.96, 5.06], "axis_of_b_in_HSE06": "0.01 1.00 0.00", "quadrupole_coupling_eQVzz/h_MHz": {"HSE06": -2.73, "DD-PBE0": -2.74, "r²SCAN": -2.52, "PBEsol": -2.46}, "η_in_HSE06": 1.0}, {"nucleus": "¹⁷O", "count": 1, "place_Å": "-1.98 -4.72 -1.41", "from_the_nearest_atom_with_the_most_spin_Å": 2.19, "neighbours": "1 Si at 1.61 Å and 2 Hf at 2.18 to 2.19 Å", "spin_on_each_atom": {"HSE06": 0.044, "DD-PBE0": 0.045, "r²SCAN": 0.033, "PBEsol": 0.026}, "spin_in_its_sphere_in_HSE06": {"s": -0.001, "p": -0.002}, "isotropic_a_MHz": {"HSE06": 7.73, "DD-PBE0": 7.45, "r²SCAN": 2.68, "PBEsol": 5.21}, "core's_part_of_a_in_HSE06_MHz": 0.04, "axial_b_MHz": {"HSE06": -1.42, "DD-PBE0": -1.54, "r²SCAN": -0.78, "PBEsol": -0.65}, "principal_values_in_HSE06_MHz": [9.36, 8.92, 4.9], "axis_of_b_in_HSE06": "1.00 -0.03 -0.02", "quadrupole_coupling_eQVzz/h_MHz": {"HSE06": -2.71, "DD-PBE0": -2.73, "r²SCAN": -2.51, "PBEsol": -2.45}, "η_in_HSE06": 0.99}, {"nucleus": "¹⁷O", "count": 1, "place_Å": "0.17 -2.53 -0.60", "from_the_nearest_atom_with_the_most_spin_Å": 2.21, "neighbours": "1 Si at 1.61 Å and 2 Hf at 2.21 Å", "spin_on_each_atom": {"HSE06": 0.043, "DD-PBE0": 0.044, "r²SCAN": 0.032, "PBEsol": 0.025}, "spin_in_its_sphere_in_HSE06": {"s": -0.001, "p": -0.001}, "isotropic_a_MHz": {"HSE06": 6.48, "DD-PBE0": 6.29, "r²SCAN": 0.26, "PBEsol": 2.06}, "core's_part_of_a_in_HSE06_MHz": 0.12, "axial_b_MHz": {"HSE06": -1.61, "DD-PBE0": -1.75, "r²SCAN": -0.87, "PBEsol": -0.6}, "principal_values_in_HSE06_MHz": [8.36, 7.83, 3.26], "axis_of_b_in_HSE06": "-0.04 1.00 0.04", "quadrupole_coupling_eQVzz/h_MHz": {"HSE06": -2.58, "DD-PBE0": -2.6, "r²SCAN": -2.4, "PBEsol": -2.31}, "η_in_HSE06": 0.83}, {"nucleus": "²⁹Si", "count": 1, "place_Å": "1.36 -2.60 0.48", "from_the_nearest_atom_with_the_most_spin_Å": 3.68, "neighbours": "4 O at 1.61 to 1.63 Å", "spin_on_each_atom": {"HSE06": 0.009, "DD-PBE0": 0.009, "r²SCAN": 0.008, "PBEsol": 0.008}, "spin_in_its_sphere_in_HSE06": {"p": 0.003, "d": 0.002}, "isotropic_a_MHz": {"HSE06": -1.56, "DD-PBE0": -1.43, "r²SCAN": -2.45, "PBEsol": -1.65}, "axial_b_MHz": {"HSE06": -1.13, "DD-PBE0": -1.06, "r²SCAN": -1.12, "PBEsol": -1.06}, "principal_values_in_HSE06_MHz": [-3.82, -0.77, -0.1], "axis_of_b_in_HSE06": "0.20 0.97 0.16"}], "agreement_between_methods": {"about": "Each is against HSE06. The overlap is 1 − Σ|s − s′|/Σ(|s| + |s′|) over all atoms, and is 1 where their spins are the same. The counts and the mean are over the shells above that have a principal value of 5 MHz or more in HSE06, and the mean is of the changes' sizes, in the principal value whose axis lies nearest to that of HSE06's largest. DD-PBE0 has nearly HSE06's share of exact exchange in this host, so their agreement is little test.", "DD-PBE0": {"overlap_of_the_atoms'_spins": 0.98, "shells_with_the_same_sign_of_a": "6 of 6", "same_strongest_shell": true, "mean_change_in_the_largest_principal_value_percent": 2}, "r²SCAN": {"overlap_of_the_atoms'_spins": 0.81, "shells_with_the_same_sign_of_a": "6 of 6", "same_strongest_shell": true, "mean_change_in_the_largest_principal_value_percent": 50}, "PBEsol": {"overlap_of_the_atoms'_spins": 0.64, "shells_with_the_same_sign_of_a": "6 of 6", "same_strongest_shell": true, "mean_change_in_the_largest_principal_value_percent": 38}}, "host_crystal": {"space_group": "I4_1/amd", "primitive_cell_Å": ["3.2906 3.2906 2.9854", "-3.2906 -3.2906 2.9854", "3.2906 -3.2906 -2.9854"], "supercell_matrix": [[3, 1, 1], [-1, 0, 2], [-2, -3, -2]], "nearest_image_Å": 13.7}, "run_times": ["a rough start in PBEsol or PBEsol+U, an HSE06 relaxation, and the couplings in HSE06 and then in the three other methods, in VASP (181 atoms): 12,217 s on 16 vCPUs (AMD EPYC)."]}